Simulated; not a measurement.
{"formula": "Rb3N2F9", "space_group": "P321", "property": "band gap under pressure", "method": {"name": "r²SCAN+rVV10, from cells of slightly less and more volume with the shape and atoms relaxed, at 0 K", "program": "dft", "known_error": "In our tests of r²SCAN on nine mostly stiff crystals without moments, the gap's dE/d ln V was on average 1.0 eV from the measured one and its dE/dP 7 meV per GPa, though a soft crystal's error per GPa can be many times that."}, "notes": ["The remaining notes are on the crystal's structure and ground state.", "The gap of a halide in r²SCAN+rVV10 is typically 25 to 35% too narrow, by our tests."], "caution": "Some of these results are doubtful; see the notes after them.", "values": {"gap_slope_with_pressure_meV_per_GPa": -99.8, "gap_slope_with_log_volume_eV": 0.81, "least_direct_gap_slope_with_log_volume_eV": 1.19, "hydrostatic_bulk_modulus_GPa": 8.1}, "structure": {"cell": {"a": 7.041, "c": 6.678}, "sites": [["Rb", "1a", 0, 0, 0], ["Rb", "2d", "1/3", "2/3", 0.1987], ["N", "2d", "1/3", "2/3", 0.7484], ["F", "3e", 0.3683, 0, 0], ["F", "6g", 0.1693, 0.688, 0.6517]], "relaxed_in": "r²SCAN+rVV10", "starting_structure": "a calculated one, made by putting other elements into a structure from the Materials Project or the Crystallography Open Database and relaxing it with the learned potential PET-OMat"}, "ground_state": {"method": "r²SCAN+rVV10", "program": "dft", "energy_above_hull_meV_per_atom": 109, "band_gap_eV": 4.58, "magnetic_order": "none"}, "notes_on_the_results": {"notes": ["With 2% less and more volume (steps of 0.02 in ln V), and the shape and atoms relaxed, the pressure changes by +0.17 and −0.15 GPa, which is a bulk modulus of 8.1 GPa. Each 1% of volume changes a by 0.34% and c by 0.33%.", "The r²SCAN+rVV10 gap changes by −18 meV when squeezed and by +15 meV when stretched, so dE/d ln V is 0.81 eV and dE/dP is −99.8 meV per GPa.", "The least direct gap changes by −25 meV when squeezed and by +23 meV when stretched, so its dE/d ln V is 1.19 eV and its dE/dP is −147.0 meV per GPa.", "A slope of under 1 eV in the volume is within the method's error, so even its sign is unsure.", "The remaining notes are on the crystal's structure and ground state.", "The crystal's strongest bonds, judged by their lengths, formed layers before its relaxation, and now form a three-dimensional network."]}, "run_times": {"this_property": ["r²SCAN+rVV10 relaxation in a fixed cell, 7 runs (14 atoms, 144 k-points): from 10 s (1 step) to 39 s (5 steps) on 16 vCPUs (Intel Xeon), summing to 2.5 min.", "r²SCAN+rVV10 single point with band energies, 3 runs (14 atoms, 48 k-points): from 9 s (bands at 35 k-points) to 22 s (bands at 52 k-points) on 16 vCPUs, summing to 42 s.", "Together these used 50 vCPU-minutes."]}}